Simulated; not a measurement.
{"formula": "RbTlPu2Cl8", "space_group": "P2/m", "property": "refractive index and optical absorption", "method": {"name": "r²SCAN+rVV10 by independent particles, moved to HSE06's gap, without excitons, local fields, phonons or spin–orbit coupling", "program": "dft", "known_error": "We have no test on magnets, and in our tests on 54 other crystals with direct gaps over 1.2 eV, it missed the refractive index measured below the gap by 3% on average."}, "notes": ["Spin–orbit coupling, which is left out, splits a partly filled f shell, and may change the gap and this spectrum markedly.", "The onsets share the error of HSE06's gap. We have no test on such magnets, and in our tests on four magnetic dioxides of actinides HSE06 missed the measured gap by 0.3 eV on average.", "The remaining notes are on the crystal's structure and ground state.", "A partly filled 5f shell has several states in r²SCAN, and a calculation can end in one that is up to 0.1 eV per atom above the lowest, with another gap and another ranking of the magnetic orders.", "r²SCAN puts the filled 5f levels of plutonium too high and the empty ones too low, so the real gap may be much wider than r²SCAN's, as it was by 1.5 to 2 eV in our tests of three dioxides.", "With spin–orbit coupling a gap in r²SCAN+rVV10 is usually too narrow, so it needn't be nearer the real one than the gap without.", "r²SCAN+rVV10 can choose the wrong magnetic order, or give one to a crystal that really has none."], "caution": "Some of these results are doubtful; see the notes after them.", "structure": {"cell": {"a": 6.011, "b": 8.586, "c": 7.705, "beta": 89.07}, "sites": [["Rb", "1a", 0, 0, 0], ["Tl", "1b", 0, 0.5, 0], ["Pu", "2l", 0.5, 0.2513, 0.5], ["Cl", "2m", 0.2528, 0, 0.6215], ["Cl", "2n", 0.2504, 0.5, 0.6241], ["Cl", "4o", 0.2811, 0.2548, 0.2032]], "relaxed_in": "r²SCAN+rVV10", "starting_structure": "a calculated one from the Alexandria database"}, "values": {"refractive_index_at_long_wavelengths": 1.69, "electronic_permittivity": 2.86, "refractive_index_at_589_nm": 1.71, "refractive_index_at_589_nm_by_polarisation": {"at 30° from a": 1.66, "along b": 1.73, "at 29° from c": 1.76}, "birefringence_at_long_wavelengths": 0.094, "birefringence_at_589_nm": 0.102, "abbe_number": 44, "onset_of_direct_absorption_at_1_per_μm_eV": 5.33, "onset_above_band_gap_eV": 1.74, "onset_of_direct_absorption_at_10_per_μm_eV": 6.03, "direct_absorption_at_589_nm_per_μm": 0, "efficiency_of_an_ideal_solar_cell_0.5_μm_thick_by_direct_absorption_percent": 0.1}, "ground_state": {"method": "r²SCAN+rVV10", "program": "dft", "energy_above_hull_meV_per_atom": 107, "magnetic_order": "antiferromagnetic"}, "notes_on_the_results": {"notes": ["Every transition is moved up by 2.49 eV, which makes the least direct gap 3.60 eV, as in HSE06. That is also its band gap, to within 0.02 eV.", "The transition across r²SCAN+rVV10's least direct gap, at Γ, is forbidden or nearly so: its Kane energy 2|p|²/m is under 0.01 eV. No transition at that point up to 3.0 eV higher has a mean Kane energy of 1 eV.", "Direct absorption that is under 1 per μm, but can still matter in a thick piece, begins at the least direct gap of 3.60 eV.", "Some polarisation reaches 1 per μm at 4.07 eV, but from 4.12 to 5.25 eV none does, and only at 5.43 eV do they all. The first polarisation lies at 32° from c and the last along b, 90° apart. In between, the strongest absorption falls back to 0.00 per μm, at 4.49 eV.", "Up to 11 eV, the mean ε₂, smoothed by 0.1 eV, has peaks of 1.9 at 6.6 eV, 4.9 at 9.0 eV and 3.1 at 9.8 eV.", "The shift exceeds the gap that it corrects, so the strength of the absorption near the edge is uncertain. Where that absorption is strong, the index is uncertain too, even at long wavelengths. In a magnet one shift for all transitions is crude, and those within an ion's own shell, which colour many such crystals, are missing. With Tl and Pu, spin–orbit coupling could lower the edge by anything from almost nothing to about 1.2 eV, and no value from this spectrum is corrected for that. If p, d or f levels of Tl and Pu form a band edge, spin–orbit coupling mixes them, which can brighten a weak or forbidden transition, though not one that parity forbids, and can shrink the spread between polarisations. r²SCAN+rVV10 misplaces the f levels of Pu, so the transitions from or to them are unreliable.", "A weaker band lies below the main absorption, and the onset at 1 per μm may be either's.", "The remaining notes are on the crystal's structure and ground state.", "The ground state's moments on plutonium are the spins alone, without the orbital moments that spin–orbit coupling brings. The real moments on plutonium, and their order, may be quite different, or they may vanish."]}, "run_times": {"this_property": ["HSE06 single point with band energies, 2 runs (12 atoms, 24 k-points, bands at 5 k-points, spin-polarised): 6.8 to 7.2 min each on 16 vCPUs (Intel Xeon).", "PBEsol+U single point, 2 runs (12 atoms, 8 k-points, spin-polarised): 22 to 35 s each on 4 vCPUs (Intel Xeon).", "PBEsol+U search for the lowest filling of the orbitals (12 atoms, 8 k-points, spin-polarised, light settings): 67 s on 4 vCPUs (Intel Xeon).", "r²SCAN+rVV10 single point with independent-particle optics, 2 runs (12 atoms, 108 k-points, spin-polarised): 3.9 min (1 k-point for the optics, 45 empty bands) and 11 min (93 empty bands, k·p interpolation between the k-points) on 16 vCPUs (Intel Xeon).", "Together these used 8.0 vCPU-hours."]}}